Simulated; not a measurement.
{"formula": "Cs2NiFe(CN)6", "space_group": "Fm-3m", "property": "band gap", "method": {"name": "HSE06, without phonons or spin–orbit coupling", "program": "dft", "known_error": "In our tests on 44 magnetic insulators of 3d metals, HSE06 missed the measured gap, mostly an edge of absorption, by 0.7 eV on average, and was usually too wide."}, "notes": ["If this gap lies between the filled and the empty d levels of Fe, HSE06 may overstate it, since in pyrite it sets such levels over 1 eV farther apart than GW does (Zhang and Jiang, 2021, Front. Chem. 9, 747972).", "HSE06 can open a false gap in a magnetic chalcogenide, pnictide or intermetallic compound of V, Cr, Fe, Co or Ni that is really a metal, or make a real gap far too wide: in one of our tests three times the measured one.", "Excitations within a partly filled d shell can absorb light far below this gap.", "The remaining notes are on the crystal's structure and ground state.", "r²SCAN can choose the wrong magnetic order, or give one to a crystal that really has none."], "caution": "The crystal's structure or ground state is in some doubt; see the notes after the results.", "structure": {"cell": {"a": 10.213}, "sites": [["Cs", "8c", 0.25, 0.25, 0.25], ["Ni", "4a", 0, 0, 0], ["Fe", "4b", 0.5, 0.5, 0.5], ["C", "24e", 0.3157, 0, 0], ["N", "24e", 0.2013, 0, 0]], "relaxed_in": "r²SCAN", "starting_structure": "a calculated one from the Materials Project"}, "values": {"band_gap_eV": 5.3, "gap_type": "direct", "valence_top_at": "X", "conduction_bottom_at": "X", "least_direct_gap_eV": 5.3}, "ground_state": {"method": "r²SCAN", "program": "dft", "energy_above_hull_meV_per_atom": 12, "band_gap_eV": 3.06, "magnetic_order": "ferromagnetic", "kind_of_order_is_decided_in_this_method": false}, "notes_on_the_results": {"notes": ["Both edges belong to the minority spin.", "The remaining notes are on the crystal's structure and ground state.", "The magnetic order is undecided, since the lowest states are too close to rank with confidence. The spins lie 7.2 Å or more apart and hardly couple, so they would be paramagnetic at all but the lowest temperatures.", "The gap depends on the order: in r²SCAN and on the same k-points, another state, with opposed spins and no net moment, has a gap that is 0.09 eV wider."]}, "run_times": {"this_property": ["HSE06 single point with band energies (16 atoms, 3×3×3 k-mesh, bands at 3 k-points, spin-polarised): 34 s on 16 vCPUs (AMD EPYC)."]}}